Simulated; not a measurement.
{"formula": "Al8SbAs7", "space_group": "F-43m", "property": "a dopant's or impurity's charge states, levels and formation energy", "of": {"defect": "Ir on Al's site", "site": ["Al", "16e", 0.13, 0.13, 0.13]}, "series": ["Guests on Al's site in Al8SbAs7 (F-43m)", "Ir on Al's site in different crystals"], "results": {"r²SCAN": {"method": {"name": "r²SCAN supercell at one k-point, searched from several starting structures in PBEsol, corrected for its size, and set against HSE06's band edges, with the energies of the states that are stable or nearly so from a larger supercell of 128 atoms at four k-points", "program": "VASP 6.6.1 for the supercells and the alignment of the band edges, and our DFT code for the host's permittivities, gap in HSE06 and competing phases, with our own scripts for the search, the relaxations and the size correction", "known_error": "As it's run here, against 33 measured levels of 4d and 5d metals on a site (21 in Si or Ge), this method was 0.18 eV off on average, or 14% of the gap (35% at worst), and mostly too high, where guessing mid-gap is 26% off. Any that it didn't find in the gap (5) count as at its edge. That passed our mark. The tests of the method as it's run here weren't blind: the calculation, and our rules for which values count, were refined after results on those cases had been seen, though nothing was fitted to them. Formation energies were checked only for 8 interstitial 3d metals in Si, and were 0.43 eV (16%) from measured ones on average, and mostly too low.", "formation_energies": "They are VASP's, all raised by 0.06 eV, which is our DFT code's difference from it on single points at a charge of 0, each with its own elements. That is because VASP's PAW files here are lighter."}, "values": {"host_band_gap_in_HSE06_eV": 1.65, "stable_charges": [2, 1, 0, -1], "transition_levels": [{"charges": "+2/+1", "above_valence_band_eV": 0.26, "below_conduction_band_eV": 1.39}, {"charges": "+1/0", "above_valence_band_eV": 0.78, "below_conduction_band_eV": 0.88}, {"charges": "0/-1", "above_valence_band_eV": 1.35, "below_conduction_band_eV": 0.31}], "formation_energy_with_fermi_level_at_valence_band_top_eV": {"+2": 2.7, "+1": 2.96, "0": 3.74, "-1": 5.09, "-2": 7.05, "-3": 8.94}, "formation_energy_with_fermi_level_in_mid_gap_eV": 3.74, "growth_for_these_energies": {"favours_the_defect": "most", "chemical_potentials_from_elements_at_0_K_eV": {"Ir": -1.58, "Al": -0.53}, "in_equilibrium_with": ["the phases into which the crystal would decompose, in its place", "solid AlSb from the Materials Project", "solid IrSb₃ from the Materials Project", "solid IrAl₂ (structure by analogy)"]}, "unpaired_electrons": {"+2": 0, "+1": 1, "0": null, "-1": 1}, "capture_of_a_carrier": {"check_of_the_relaxation_energy": {"method": "r²SCAN in VASP, on its own structures, corrected for each cell's size", "in_the_first_supercell_at_one_k_point_eV": 0.21, "in_128_atoms_with_four_k_points_eV": 0.2}, "charge_before": 1, "captures": "electron", "zero_phonon_line_eV": 0.88, "relaxation_energy_eV": 0.21, "mean_phonon_energy_meV": 26, "huang_rhys_factor": 8.2, "classical_barrier_to_nonradiative_capture_eV": 0.52, "emission_peak_if_radiative_eV": 0.66, "emission_width_at_300_K_eV": 0.26}}, "bader_charges": {"method": "Bader's partition of r²SCAN's density in our DFT code, on VASP's structures and spins, in units of e. They are usually much smaller than formal charges.", "by_the_cell's_charge": {"+2": {"guest": -0.32, "atom_that_it_replaces": 2.07, "nearest_neighbours": [{"element": "Sb", "count": 1, "mean_charge": -0.95, "in_the_perfect_crystal": -1.97}, {"element": "As", "count": 3, "mean_charge": -1.27, "in_the_perfect_crystal": -2.09}]}, "+1": {"guest": -0.33, "atom_that_it_replaces": 2.07, "nearest_neighbours": [{"element": "Sb", "count": 1, "mean_charge": -1.05, "in_the_perfect_crystal": -1.97}, {"element": "As", "count": 3, "mean_charge": -1.4, "in_the_perfect_crystal": -2.09}]}, "0": {"guest": -0.39, "atom_that_it_replaces": 2.07, "nearest_neighbours": [{"element": "Sb", "count": 1, "mean_charge": -1.12, "in_the_perfect_crystal": -1.97}, {"element": "As", "count": 3, "mean_charge": -1.5, "in_the_perfect_crystal": -2.09}]}, "−1": {"guest": -0.45, "atom_that_it_replaces": 2.07, "nearest_neighbours": [{"element": "Sb", "count": 1, "mean_charge": -1.18, "in_the_perfect_crystal": -1.97}, {"element": "As", "count": 3, "mean_charge": -1.63, "in_the_perfect_crystal": -2.09}]}}}, "second_code": {"method": "Our DFT code repeated the stable states in r²SCAN as single points on VASP's structures and spins, with its own PAW files and its own energies of the elements. It then searched each for a lower electronic state, with the spin free and the atoms held. The structures, the band edges, any change in a larger supercell and any hydrogen-like estimate are taken from the first calculation, so those aren't checked.", "levels_above_valence_band": {"(+2/+1)": {"VASP_eV": 0.26, "dft_eV": 0.27, "difference_as_percent_of_the_gap": 0.2}, "(+1/0)": {"VASP_eV": 0.78, "dft_eV": 0.79, "difference_as_percent_of_the_gap": 0.6}, "(0/−1)": {"VASP_eV": 1.35, "dft_eV": 1.35, "difference_as_percent_of_the_gap": 0.1}}, "formation_energy_from_the_elements_in_mid_gap": {"VASP_eV": 2.63, "dft_eV": 2.69, "difference_as_percent": 2.1}, "search_by_charge": {"+2": "It found no state more than 0.05 eV lower.", "+1": "It found no state more than 0.05 eV lower.", "0": "It found no state more than 0.05 eV lower.", "−1": "It found no state more than 0.05 eV lower."}}, "g0w0": {"method": "Our DFT code ran G₀W₀ from r²SCAN, without spin–orbit coupling, on the host's own cell, with a k-mesh of 2×2×2, and on the defect's closed shells, with the supercell's 64 sites and one k-point. A closed shell's quasiparticle gives the level with the atoms held, and our own code corrects that for the cell's size, taking its charge as a point. VASP's energy of the relaxation that follows is added where an electron leaves, and subtracted where one arrives. A level that takes several electrons at once is the mean of its steps. These levels weren't converged in the cell's size or checked against measurements, and a d or f level can depend strongly on the functional from which G₀W₀ starts.", "host's_gap_eV": 1.96, "levels": {"(+2/+1)": {"r²SCAN's_level_as_percent_of_HSE06's_gap": 16, "G₀W₀'s_level_above_its_valence_band_eV": 0.31, "as_percent_of_its_gap": 16, "steps": [{"from_charge": 2, "to_charge": 1, "G₀W₀'s_level_with_the_atoms_held_eV": 0.38, "r²SCAN's_relaxation_energy_eV": 0.17, "change_in_a_larger_supercell_eV": 0.11}]}, "(+1/0)": {"r²SCAN's_level_as_percent_of_HSE06's_gap": 47, "G₀W₀'s_level_above_its_valence_band_eV": 0.82, "as_percent_of_its_gap": 42, "steps": [{"from_charge": 0, "to_charge": 1, "G₀W₀'s_level_with_the_atoms_held_eV": 0.59, "r²SCAN's_relaxation_energy_eV": 0.17, "change_in_a_larger_supercell_eV": 0.06}]}, "(0/−1)": {"r²SCAN's_level_as_percent_of_HSE06's_gap": 81, "G₀W₀'s_level_above_its_valence_band_eV": 1.51, "as_percent_of_its_gap": 77, "steps": [{"from_charge": 0, "to_charge": -1, "G₀W₀'s_level_with_the_atoms_held_eV": 1.73, "r²SCAN's_relaxation_energy_eV": 0.14, "change_in_a_larger_supercell_eV": -0.08}]}}}}, "HSE06": {"method": {"name": "HSE06 supercell at one k-point, with the atoms relaxed from where r²SCAN left them after a search in PBEsol, and corrected for its size, with r²SCAN's changes of energy in a larger supercell of 128 atoms at four k-points", "program": "Our DFT code, after the semilocal runs in VASP 6.6.1, with our own scripts for the search, the relaxations and the size correction", "known_error": "As it's run here, against 33 measured levels of 4d and 5d metals on a site (21 in Si or Ge), this method was 0.12 eV off on average, or 10% of the gap (32% at worst), and mostly too high, where guessing mid-gap is 26% off. Any that it didn't find in the gap (6) count as at its edge. That passed our mark. The tests of the method as it's run here weren't blind: the calculation, and our rules for which values count, were refined after results on those cases had been seen, though nothing was fitted to them."}, "values": {"host_band_gap_eV": 1.66, "stable_charges": [2, 1, 0, -1], "transition_levels": [{"charges": "+2/+1", "above_valence_band_eV": 0.13, "below_conduction_band_eV": 1.54}, {"charges": "+1/0", "above_valence_band_eV": 0.62, "below_conduction_band_eV": 1.05}, {"charges": "0/-1", "above_valence_band_eV": 1.28, "below_conduction_band_eV": 0.39}], "capture_of_a_carrier": {"check_of_the_relaxation_energy": {"method": "r²SCAN in VASP, on its own structures, corrected for each cell's size", "in_the_first_supercell_at_one_k_point_eV": 0.21, "in_128_atoms_with_four_k_points_eV": 0.2}, "charge_before": 1, "captures": "electron", "zero_phonon_line_eV": 1.05, "relaxation_energy_eV": 0.21, "mean_phonon_energy_meV": 26, "huang_rhys_factor": 8.3, "classical_barrier_to_nonradiative_capture_eV": 0.81, "emission_peak_if_radiative_eV": 0.83, "emission_width_at_300_K_eV": 0.26}}}, "DD-RSH-CAM": {"method": {"name": "DD-RSH-CAM supercell at one k-point, with the atoms relaxed from where r²SCAN left them after a search in PBEsol, and corrected for its size, with r²SCAN's changes of energy in a larger supercell of 128 atoms at four k-points", "program": "Our DFT code, after the semilocal runs in VASP 6.6.1, with our own scripts for the search, the relaxations and the size correction", "known_error": "As it's run here, against 31 measured levels of 4d and 5d metals on a site (21 in Si or Ge), this method was 0.17 eV off on average, or 13% of the gap (32% at worst), and mostly too high, where guessing mid-gap is 25% off. Any that it didn't find in the gap (6) count as at its edge. That passed our mark. It gave no value for 2 more. The tests of the method as it's run here weren't blind: the calculation, and our rules for which values count, were refined after results on those cases had been seen, though nothing was fitted to them."}, "values": {"host_band_gap_eV": 1.78, "stable_charges": [2, 1, 0, -1], "transition_levels": [{"charges": "+2/+1", "above_valence_band_eV": 0.18, "below_conduction_band_eV": 1.61}, {"charges": "+1/0", "above_valence_band_eV": 0.67, "below_conduction_band_eV": 1.11}, {"charges": "0/-1", "above_valence_band_eV": 1.32, "below_conduction_band_eV": 0.46}], "capture_of_a_carrier": {"check_of_the_relaxation_energy": {"method": "r²SCAN in VASP, on its own structures, corrected for each cell's size", "in_the_first_supercell_at_one_k_point_eV": 0.21, "in_128_atoms_with_four_k_points_eV": 0.2}, "charge_before": 1, "captures": "electron", "zero_phonon_line_eV": 1.11, "relaxation_energy_eV": 0.22, "mean_phonon_energy_meV": 25, "huang_rhys_factor": 8.7, "classical_barrier_to_nonradiative_capture_eV": 0.9, "emission_peak_if_radiative_eV": 0.89, "emission_width_at_300_K_eV": 0.26}}}}, "formation_energy_from_the_elements_in_mid_gap": {"about": "The guest comes from its element at 0 K, and any atom that it replaces returns to its own, so no compound limits their chemical potentials. The Fermi level is in the middle of HSE06's gap, and each method has its own lowest charge there. The elements have r²SCAN's structures and magnetic orders in each method, but for weak moments and moves worth under 0.05 eV, and any change that r²SCAN found in a larger supercell is added in each. Unless it's noted otherwise, the r²SCAN and rev-vdW-DF2 values are VASP's, shifted by our DFT code's difference from it on single points in r²SCAN. The HSE06 value comes from the same code and supercells as its levels, with no dispersion forces. The rev-vdW-DF2 value comes from single points in VASP on r²SCAN's structures and spins, at each charge within 0.5 eV of the lowest in r²SCAN. HSE06's and rev-vdW-DF2's formation energies haven't been checked against measurements. HSE06's value rests on elemental Ir, and a hybrid is poorly suited to a metal with partly filled d bands.", "r²SCAN": {"program": "VASP, shifted towards our DFT code", "charge": 0, "energy_eV": 2.69}, "HSE06": {"program": "our DFT code", "charge": 0, "energy_eV": 2.54, "by_charge_with_fermi_level_at_valence_band_top_eV": {"+2": 1.79, "+1": 1.92, "0": 2.54, "−1": 3.81}}, "rev-vdW-DF2": {"program": "VASP, shifted towards our DFT code", "charge": 0, "energy_eV": 2.59}, "agreement": {"on_the_sign": "they agree", "spread_eV": 0.15, "spread_as_percent_of_the_mean_size": 6}}, "explaining_quantities": {"about": "These are for the first supercell, and the charges that came out stable, except those whose energy is only an estimate. Each functional relaxes from the last one's structure, and stops once it's predicted to gain under 8 meV more (16 in r²SCAN, after its first step), so distances may be a few hundredths of an Å off its own minimum, or still the last one's. One k-point can split bonds that should be equal, by as much as 6% for a soft centre in a narrow gap, and so a splitting of that size doesn't show a real distortion. A guest's move off its site may be false too. Orbitals are Kohn–Sham ones at the supercell's one k-point, which misses the band edges, and count from that functional's own valence-band top with no correction for the cell's charge, so they aren't transition levels. The nearest atoms needn't all be bonded.", "host_band_edges_on_r²SCAN's_structure_with_the_mean_potentials_aligned": {"r²SCAN": {"valence_band_top_eV": 0.0, "conduction_band_bottom_eV": 1.37}, "HSE06": {"valence_band_top_eV": -0.25, "conduction_band_bottom_eV": 1.4}}, "host_static_permittivity_in_r²SCAN_principal_values": [10.5, 10.5, 10.5], "r²SCAN": {"moments_and_shares": "within VASP's atomic spheres", "nearest_atoms_of_the_replaced_atom_Å": {"As": [2.46, 2.46, 2.46], "Sb": [2.59]}, "by_charge": {"+2": {"nearest_atoms_Å": {"Sb": [2.53]}, "guest_off_its_site_Å": 0.06, "largest_move_of_a_host_atom_Å": 0.1, "the_cell's_moment_μB": 0, "highest_filled_orbital": {"eV": -0.28, "percent_on_the_guest": 6}, "lowest_empty_orbital": {"eV": 0.39, "percent_on_the_guest": 52}}, "+1": {"nearest_atoms_Å": {"As": [2.43], "Sb": [2.54]}, "guest_off_its_site_Å": 0.08, "largest_move_of_a_host_atom_Å": 0.12, "the_cell's_moment_μB": 1, "moment_on_the_guest_μB": 0.41, "highest_filled_orbital": {"eV": 0.14, "percent_on_the_guest": 48}, "lowest_empty_orbital": {"eV": 0.74, "percent_on_the_guest": 58}}, "0": {"is_settled": false, "nearest_atoms_Å": {"As": [2.42], "Sb": [2.55]}, "guest_off_its_site_Å": 0.21, "largest_move_of_a_host_atom_Å": 0.18, "the_cell's_moment_μB": 0, "highest_filled_orbital": {"eV": 0.5, "percent_on_the_guest": 56}, "lowest_empty_orbital": {"eV": 1.15, "percent_on_the_guest": 54}}, "-1": {"nearest_atoms_Å": {"As": [2.42, 2.42, 2.43], "Sb": [2.54]}, "guest_off_its_site_Å": 0.19, "largest_move_of_a_host_atom_Å": 0.19, "the_cell's_moment_μB": 1, "moment_on_the_guest_μB": 0.46, "highest_filled_orbital": {"eV": 0.98, "percent_on_the_guest": 52}, "lowest_empty_orbital": {"eV": 1.46, "percent_on_the_guest": 47}}}}, "HSE06": {"moments_and_shares": "Hirshfeld's and Voronoi's, in our DFT code", "nearest_atoms_of_the_replaced_atom_Å": {"As": [2.46, 2.46, 2.46], "Sb": [2.58]}, "by_charge": {"+2": {"nearest_atoms_Å": {"As": [2.38, 2.38, 2.38], "Sb": [2.52]}, "guest_off_its_site_Å": 0.07, "largest_move_of_a_host_atom_Å": 0.12, "the_cell's_moment_μB": 0, "highest_filled_orbital": {"eV": -0.31, "percent_on_the_guest": 2}, "lowest_empty_orbital": {"eV": 0.75, "percent_on_the_guest": 32}}, "+1": {"nearest_atoms_Å": {"As": [2.39, 2.39], "Sb": [2.53]}, "guest_off_its_site_Å": 0.1, "largest_move_of_a_host_atom_Å": 0.14, "the_cell's_moment_μB": 1, "moment_on_the_guest_μB": 0.45, "highest_filled_orbital": {"eV": 0.05, "percent_on_the_guest": 26}, "lowest_empty_orbital": {"eV": 1.08, "percent_on_the_guest": 35}}, "0": {"nearest_atoms_Å": {"As": [2.39, 2.39, 2.42], "Sb": [2.54]}, "guest_off_its_site_Å": 0.24, "largest_move_of_a_host_atom_Å": 0.22, "the_cell's_moment_μB": 0, "highest_filled_orbital": {"eV": 0.33, "percent_on_the_guest": 30}, "lowest_empty_orbital": {"eV": 1.55, "percent_on_the_guest": 34}}, "-1": {"nearest_atoms_Å": {"As": [2.42], "Sb": [2.53]}, "guest_off_its_site_Å": 0.22, "largest_move_of_a_host_atom_Å": 0.23, "the_cell's_moment_μB": 1, "moment_on_the_guest_μB": 0.51, "highest_filled_orbital": {"eV": 0.93, "percent_on_the_guest": 30}, "lowest_empty_orbital": {"eV": 1.82, "percent_on_the_guest": 25}}}}, "DD-RSH-CAM": {"moments_and_shares": "Hirshfeld's and Voronoi's, in our DFT code", "nearest_atoms_of_the_replaced_atom_Å": {"As": [2.46, 2.46, 2.46], "Sb": [2.58]}, "by_charge": {"+2": {"nearest_atoms_Å": {"As": [2.37, 2.38, 2.38], "Sb": [2.52]}, "guest_off_its_site_Å": 0.07, "largest_move_of_a_host_atom_Å": 0.13, "the_cell's_moment_μB": 0, "highest_filled_orbital": {"eV": -0.32, "percent_on_the_guest": 2}, "lowest_empty_orbital": {"eV": 0.92, "percent_on_the_guest": 30}}, "+1": {"nearest_atoms_Å": {"As": [2.38, 2.38], "Sb": [2.53]}, "guest_off_its_site_Å": 0.09, "largest_move_of_a_host_atom_Å": 0.14, "the_cell's_moment_μB": 1, "moment_on_the_guest_μB": 0.49, "highest_filled_orbital": {"eV": -0.01, "percent_on_the_guest": 23}, "lowest_empty_orbital": {"eV": 1.27, "percent_on_the_guest": 34}}, "0": {"nearest_atoms_Å": {"As": [2.38, 2.38, 2.42], "Sb": [2.53]}, "guest_off_its_site_Å": 0.23, "largest_move_of_a_host_atom_Å": 0.23, "the_cell's_moment_μB": 0, "highest_filled_orbital": {"eV": 0.27, "percent_on_the_guest": 27}, "lowest_empty_orbital": {"eV": 1.73, "percent_on_the_guest": 33}}, "-1": {"nearest_atoms_Å": {"As": [2.42, 2.42], "Sb": [2.52]}, "guest_off_its_site_Å": 0.22, "largest_move_of_a_host_atom_Å": 0.24, "the_cell's_moment_μB": 1, "moment_on_the_guest_μB": 0.55, "highest_filled_orbital": {"eV": 0.85, "percent_on_the_guest": 27}, "lowest_empty_orbital": {"eV": 1.97, "percent_on_the_guest": 23}}}}}, "structure": {"host": {"relaxed_in": "r²SCAN", "relaxed_by": "our DFT code", "cell": {"a": 11.485}, "sites": [["Al", "16e", 0.13, 0.13, 0.13], ["Al", "16e", 0.6246, 0.6246, 0.6246], ["Sb", "4a", 0, 0, 0], ["As", "4b", 0.5, 0.5, 0.5], ["As", "24g", 0.5005, 0.25, 0.25]], "starting_structure": "an ordered model of a disordered alloy, made by putting other elements into a structure from the Materials Project or the Crystallography Open Database and relaxing it with the learned potential PET-OMat"}, "defect_in_r²SCAN": {"supercell_vectors_Å": [[0.0, 11.485, 0.0], [-11.485, 0.0, 0.0], [0.0, 0.0, 11.485]], "the_16_nearest_atoms_from_the_guest_by_charge_Å": {"+2": [["As", 1.32, 1.32, -1.5], ["As", 1.38, -1.47, 1.3], ["As", -1.47, 1.38, 1.31], ["Sb", -1.43, -1.43, -1.52], ["Al", 0.06, 2.78, 2.71], ["Al", 2.78, 0.06, 2.71], ["Al", 2.75, 2.75, -0.01], ["Al", -0.1, -2.95, 2.78], ["Al", -2.95, -0.1, 2.78], ["Al", -2.95, 2.84, -0.17], ["Al", 2.85, -2.95, -0.17], ["Al", -0.11, 2.82, -2.99], ["Al", 2.83, -0.11, -2.99], ["Al", -2.99, -2.99, -0.02], ["Al", 0.06, -3.0, -3.07], ["Al", -3.0, 0.07, -3.07]], "+1": [["As", 1.25, -1.53, 1.37], ["As", -1.54, 1.24, 1.37], ["As", 1.32, 1.32, -1.55], ["Sb", -1.48, -1.48, -1.44], ["Al", 2.7, 2.7, -0.03], ["Al", -0.02, 2.69, 2.73], ["Al", 2.69, -0.02, 2.73], ["Al", 2.75, -2.98, -0.11], ["Al", -2.98, 2.75, -0.11], ["Al", -0.13, 2.78, -2.98], ["Al", 2.78, -0.13, -2.98], ["Al", -0.16, -3.01, 2.83], ["Al", -3.02, -0.16, 2.84], ["Al", -3.03, 0.0, -3.01], ["Al", 0.0, -3.03, -3.01], ["Al", -3.03, -3.03, 0.02]], "0, not settled": [["As", 1.05, -1.61, 1.45], ["As", -1.61, 1.08, 1.43], ["As", 1.26, 1.31, -1.6], ["Sb", -1.54, -1.52, -1.34], ["Al", 2.59, 2.62, 0.01], ["Al", 2.55, -0.13, 2.79], ["Al", -0.15, 2.58, 2.78], ["Al", 2.68, -0.19, -2.93], ["Al", 2.6, -3.02, -0.01], ["Al", -0.22, 2.72, -2.94], ["Al", -3.04, 2.62, -0.02], ["Al", -0.13, -3.09, -2.92], ["Al", -3.1, -0.24, 2.9], ["Al", -0.26, -3.1, 2.92], ["Al", -3.11, -0.1, -2.92], ["Al", -3.11, -3.08, 0.08]], "-1": [["As", 1.11, -1.65, 1.38], ["As", 1.25, 1.32, -1.6], ["As", -1.66, 1.15, 1.36], ["Sb", -1.54, -1.51, -1.35], ["Al", 2.58, 2.63, -0.02], ["Al", 2.54, -0.15, 2.74], ["Al", -0.19, 2.59, 2.74], ["Al", 2.67, -0.15, -2.92], ["Al", 2.63, -3.03, -0.01], ["Al", -0.2, 2.73, -2.93], ["Al", -3.07, 2.67, -0.01], ["Al", -0.22, -3.06, 2.87], ["Al", -3.09, -0.17, 2.85], ["Al", -0.13, -3.06, -2.92], ["Al", -3.1, -0.09, -2.91], ["Al", -3.1, -3.06, 0.05]]}}}, "notes": {"on all the methods": ["Charges from +2 to −4 were calculated, in a supercell of 64 atoms whose images lie 11.5 Å apart. There, at one mean-value k-point, away from Γ, VASP relaxed 101 defect structures with PBEsol, and then, with r²SCAN, the best at each charge that the defect held. A relaxation stops, often at its first step in the second functional, once it is predicted to gain under 4 meV more in the first or 8 meV in the second (16 after its first step), and that gain is counted. One that runs out of steps may have up to 50 meV left. The size correction (after Kumagai and Oba) uses a static permittivity of 10.5. Of the structures in PBEsol, 28 began from random distortions on the reported site, at charges of +2, +1, 0, −1 and −2. Where PBEsol left other forms near the best there, the lowest few were relaxed in r²SCAN too. Last, five in PBEsol began from the best structure of a nearby charge, which led to a lower state at a charge of −3. That stage, with its finds carried to nearby charges, lowered the first supercell's own state by 0.10 eV at −3. Each of two sites of Al had its own search through the charges. The numbers here are for the site Al1, on which the defect costs least in r²SCAN, to within 0.1 eV, in mid-gap.", "The levels on the other site are only for information, and are from r²SCAN's energies in the first supercell, counted from HSE06's valence-band top. On Al2 it costs 0.70 eV more in mid-gap, and has (+2/+1) at 0.05 eV; (+1/0) at 0.68 eV; (0/−1) at 1.09 eV.", "An electron that might trap itself beside it wasn't sought.", "Only the nearest neighbours are listed, so longer bonds may be left out.", "An element's sites are numbered in the order in which the structure lists them.", "Every value leaves out spin–orbit coupling, which in r²SCAN narrows the host's gap by 0.13 eV (9%). It is strong in the 5d shell of Ir, so any level or spin that involves that shell is less sure.", "The host was relaxed with its symmetry kept. On a coarser k-mesh that both codes took, VASP's gap with the supercell's PAW files differs from our DFT code's in HSE06 by +0.020 eV (+1.2%), and in DD-RSH-CAM by +0.085 eV (+4.8%). The conduction-band bottom is set by our DFT code's gap, so depths below it from VASP's cells would change by as much against VASP's own.", "DD-RSH-CAM's share of exact exchange comes from the electronic permittivity in r²SCAN, and wasn't made self-consistent. Fitted to the screening in the random-phase approximation on r²SCAN's bands, its inverse range is 1.18 Å⁻¹.", "The search can still miss a lower structure. In 91 settled defects of a random sample, twelve further random starting structures at each charge that they held lowered the least energy at some Fermi level by over 0.1 eV in 11, in r²SCAN's first supercell. The median of those falls was 0.4 eV (17% of the gap), and the largest 1.9 eV. Counting unstable charges too, 27 of 424 states fell by over 0.1 eV. This record's values include no such further random structures.", "At a charge of −3, the search's last stage replaced its earlier state, for a gain of under 0.5 eV. That earlier state could still be the lower in a larger supercell or a hybrid.", "To scale any error here, 0.1 eV is 6% of this crystal's gap in HSE06. The tests and other runs of ours that the methods' notes cite mostly used earlier builds of the programs."], "on r²SCAN": ["Aligned by the mean electrostatic potential, HSE06's valence-band top lies 0.25 eV below r²SCAN's, and its conduction-band bottom 0.03 eV above r²SCAN's, whose gap is 1.37 eV with the supercell's settings. Unless it is said below, a deep level stays put while those edges move, so its depth changes by that edge's shift.", "With r²SCAN, VASP also relaxed the states that are stable or nearly so in a larger supercell, of 128 atoms whose images lie 16.2 Å apart, and corrected them likewise. That changed their energies by +0.11 eV at +2, +0.22 eV at +1, +0.15 eV at +1 with the hole trapped, +0.27 eV at 0 and +0.19 eV at −1. In that cell they and the perfect crystal were last relaxed with four k-points in place of one, which by itself changed their energies by up to 0.05 eV, except that a state with a trapped or a widely spread carrier kept one, and takes that change from a state without it. The results include those changes, while the structures and the relaxation that follows a capture are the first cell's. Any other charge takes the change of the nearest one that was repeated without a trapped carrier. Counting from the valence-band top, the first cell alone gave (+2/+1) at 0.16 eV; (+1/0) at 0.72 eV; (0/−1) at 1.43 eV. A still larger cell might move (+2/+1) and the formation energy by up to as much again, either way.", "At a charge of −1, with one unpaired electron and 67% of the atoms' spin on one Ir, it has 3 As at 2.42 Å and 1 Sb at 2.54 Å, where Al had 3 As at 2.46 Å and 1 Sb at 2.59 Å. At a charge of +2, it has 3 As at 2.40 Å and 1 Sb at 2.53 Å, where Al had 3 As at 2.46 Å and 1 Sb at 2.59 Å.", "These energies put the crystal 20 meV per atom above its competing phases of other formulas, which is within the functional's error, so it is taken as level with them, which narrows the chemical potentials' range or fixes them.", "At a charge of +1 the defect can capture an electron from the conduction-band bottom, which frees 0.88 eV. The atoms then move, by 2.9 amu^½ Å in mass-weighted distance, and give 0.21 eV to phonons, so the emission peaks at 0.66 eV. Of that relaxation, 0.03 eV is the correction for the cell's size, mostly for the ions' polarisation beyond it. The motion and its forces are only those within the cell. By the forces that set off that motion, the phonons' mean energy is 26 meV, and so the Huang–Rhys factor is 8.2. That makes the band 0.17 eV wide at half its height in the cold, and 0.26 eV at 300 K. The two states' parabolas cross 0.52 eV up, which is the classical barrier to capture without light. Any error in HSE06's gap passes into these energies. Stiff modes rule the phonons' mean energy, so the Huang–Rhys factor is a lower bound. This isn't the light of a transition within Ir's own d or f shells, which wasn't calculated. In our tests of an earlier version of this method in GaN, emission peaks were 0.15 to 0.9 eV too low, or 4 to 26% of its gap.", "Where Ir has a partly filled d or f shell, its levels are less sure, since r²SCAN misplaces such a shell. The spin isn't settled, since in the first supercell, with two unpaired electrons the charge of 0 lies only about 0.12 eV higher than with none. That near the valence-band top, and at so high a charge, (+2/+1) may not lie in the gap at all, given the error of the correction for the cell's size.", "With the Fermi level at the valence-band top, the formation energy is 11.27 eV at a charge of −4. By these runs that charge is never stable, and in a larger cell the defect may not keep it.", "The chemical potentials rest on energies at 0 K in r²SCAN, by our DFT code, of the elements, the host and any competing phases, each relaxed within its symmetry and searched for lower magnetic states in small cells. Those phases were picked from lists of known and predicted crystals by earlier calculations and learned potentials' estimates, so one may have been missed. Unmeasured cells that seem to be only the host with a little of the guest weren't counted.", "The potentials depend on a compound of which our lists have no measured structure. If it isn't really so stable, the defect would usually cost less."], "on HSE06": ["Our DFT code then relaxed the perfect cell and eleven of the defect's structures in HSE06, on the same lattice. The perfect cell's atoms moved by up to 0.01 Å, which gained 0.00 eV, and the defect's structures were given the same moves beforehand. The valence-band top and the gap of 1.66 eV are HSE06's by our DFT code for the crystal's own cell, whose atoms were relaxed likewise, but on a k-mesh and with its symmetry kept. That widened the gap by 0.01 eV.", "At each structure's end our DFT code searched for a lower electronic state, with the net spin free. The atoms were held in that search, so it can miss a state that is lower only once they have moved. For the states that count it found none more than 0.03 eV lower.", "With r²SCAN, VASP also relaxed the states that are stable or nearly so in a larger supercell, of 128 atoms whose images lie 16.2 Å apart, and corrected them likewise. That changed their energies by +0.11 eV at +2, +0.22 eV at +1, +0.27 eV at 0 and +0.19 eV at −1. In that cell they and the perfect crystal were last relaxed with four k-points in place of one, which by itself changed their energies by up to 0.05 eV, except that a state with a trapped or a widely spread carrier kept one, and takes that change from a state without it. HSE06 wasn't run in that cell, and its energies at those charges are given the same changes. A still larger cell might move a level by up to as much again, either way. Any other charge takes the change of the nearest one that was repeated without a trapped carrier. Where its own hole is spread and not trapped, that state takes the change of the one without it.", "As the Fermi level rises through the gap, the defect's charge goes from +2 to +1, then 0, then −1. (+2/+1) lies 0.13 eV above the valence-band top and 1.54 eV below the conduction-band bottom. (+1/0) lies 0.62 eV above the valence-band top and 1.05 eV below the conduction-band bottom. (0/−1) lies 1.28 eV above the valence-band top and 0.39 eV below the conduction-band bottom.", "Counting from the valence-band top, the study from r²SCAN's energies, in HSE06's gap of 1.65 eV on r²SCAN's structure, has (+2/+1) at 0.26 eV; (+1/0) at 0.78 eV; (0/−1) at 1.35 eV.", "At a charge of 0, it has 3 As at 2.39 to 2.42 Å and 1 Sb at 2.54 Å, where Al had 3 As at 2.46 Å and 1 Sb at 2.58 Å. At a charge of +1, with one unpaired electron and 45% of the atoms' spin on one Ir, it has 3 As at 2.40 Å and 1 Sb at 2.53 Å, where Al had 3 As at 2.46 Å and 1 Sb at 2.58 Å. At a charge of +2, it has 3 As at 2.38 Å and 1 Sb at 2.52 Å, where Al had 3 As at 2.46 Å and 1 Sb at 2.58 Å.", "The defect's own relaxation in HSE06 gained 0.02 eV at +2, 0.02 eV at +1, 0.03 eV at 0, 0.02 eV at −1, 0.02 eV at −2, 0.03 eV at −3 and 0.02 eV at −4.", "At a charge of +1 the defect can capture an electron from the conduction-band bottom, which frees 1.05 eV. The atoms then move, by 3.2 amu^½ Å in mass-weighted distance, and give 0.21 eV to phonons, so the emission peaks at 0.83 eV. Of that relaxation, 0.03 eV is the correction for the cell's size, mostly for the ions' polarisation beyond it. The motion and its forces are only those within the cell. By the forces that set off that motion, the phonons' mean energy is 26 meV, and so the Huang–Rhys factor is 8.3. That makes the band 0.17 eV wide at half its height in the cold, and 0.26 eV at 300 K. The two states' parabolas cross 0.81 eV up, which is the classical barrier to capture without light. Any error in HSE06's gap passes into these energies. Stiff modes rule the phonons' mean energy, so the Huang–Rhys factor is a lower bound. This isn't the light of a transition within Ir's own d or f shells, which wasn't calculated. This hybrid's light, as it's calculated here, wasn't checked against measurement.", "Where Ir has a partly filled d or f shell, its levels are less sure, since its starting structures and spins come from semilocal functionals, and a hybrid too can misplace such a shell. That near the valence-band top, and at so high a charge, (+2/+1) may not lie in the gap at all, given the error of the correction for the cell's size."], "on DD-RSH-CAM": ["Our DFT code then relaxed the perfect cell and eleven of the defect's structures in DD-RSH-CAM, on the same lattice. The perfect cell's atoms moved by up to 0.01 Å, which gained 0.00 eV, and the defect's structures were given the same moves beforehand. The valence-band top and the gap of 1.78 eV are DD-RSH-CAM's by our DFT code for the crystal's own cell, whose atoms were relaxed likewise, but on a k-mesh and with its symmetry kept. That hardly changed the gap. DD-RSH-CAM's share of exact exchange falls from 100% at short range to 12% at long range, which is the inverse of the crystal's electronic permittivity, and is half way between at 0.4 Å.", "At each structure's end our DFT code searched for a lower electronic state, with the net spin free. The atoms were held in that search, so it can miss a state that is lower only once they have moved. For the states that count it found none more than 0.03 eV lower.", "With r²SCAN, VASP also relaxed the states that are stable or nearly so in a larger supercell, of 128 atoms whose images lie 16.2 Å apart, and corrected them likewise. That changed their energies by +0.11 eV at +2, +0.22 eV at +1, +0.27 eV at 0 and +0.19 eV at −1. In that cell they and the perfect crystal were last relaxed with four k-points in place of one, which by itself changed their energies by up to 0.05 eV, except that a state with a trapped or a widely spread carrier kept one, and takes that change from a state without it. DD-RSH-CAM wasn't run in that cell, and its energies at those charges are given the same changes. A still larger cell might move a level by up to as much again, either way. Any other charge takes the change of the nearest one that was repeated without a trapped carrier. Where its own hole is spread and not trapped, that state takes the change of the one without it.", "As the Fermi level rises through the gap, the defect's charge goes from +2 to +1, then 0, then −1. (+2/+1) lies 0.18 eV above the valence-band top and 1.61 eV below the conduction-band bottom. (+1/0) lies 0.67 eV above the valence-band top and 1.11 eV below the conduction-band bottom. (0/−1) lies 1.32 eV above the valence-band top and 0.46 eV below the conduction-band bottom.", "Counting from the valence-band top, the study from r²SCAN's energies, in HSE06's gap of 1.7 eV, has (+2/+1) at 0.26 eV; (+1/0) at 0.78 eV; (0/−1) at 1.35 eV. That puts (+2/+1) 1.39 eV, (+1/0) 0.88 eV and (0/−1) 0.31 eV below HSE06's conduction-band bottom.", "At a charge of 0, it has 3 As at 2.38 to 2.42 Å and 1 Sb at 2.53 Å, where Al had 3 As at 2.46 Å and 1 Sb at 2.58 Å. At a charge of +2, it has 3 As at 2.38 Å and 1 Sb at 2.52 Å, where Al had 3 As at 2.46 Å and 1 Sb at 2.58 Å.", "The defect's own relaxation in DD-RSH-CAM gained 0.02 eV at +2, 0.03 eV at +1, 0.03 eV at 0, 0.03 eV at −1, 0.02 eV at −2, 0.03 eV at −3 and 0.02 eV at −4.", "At a charge of +1 the defect can capture an electron from the conduction-band bottom, which frees 1.11 eV. The atoms then move, by 3.2 amu^½ Å in mass-weighted distance, and give 0.22 eV to phonons, so the emission peaks at 0.89 eV. Of that relaxation, 0.03 eV is the correction for the cell's size, mostly for the ions' polarisation beyond it. The motion and its forces are only those within the cell. By the forces that set off that motion, the phonons' mean energy is 25 meV, and so the Huang–Rhys factor is 8.7. That makes the band 0.18 eV wide at half its height in the cold, and 0.26 eV at 300 K. The two states' parabolas cross 0.90 eV up, which is the classical barrier to capture without light. Any error in DD-RSH-CAM's gap passes into these energies. Stiff modes rule the phonons' mean energy, so the Huang–Rhys factor is a lower bound. This isn't the light of a transition within Ir's own d or f shells, which wasn't calculated. This hybrid's light, as it's calculated here, wasn't checked against measurement.", "Where Ir has a partly filled d or f shell, its levels are less sure, since its starting structures and spins come from semilocal functionals, and a hybrid too can misplace such a shell. That near the valence-band top, and at so high a charge, (+2/+1) may not lie in the gap at all, given the error of the correction for the cell's size."]}, "run_times": ["HSE06 single point, with a search for lower states, in our DFT code, 2 runs (64 atoms): 145 to 164 s each on 8 vCPUs (AMD EPYC).", "HSE06 relaxation, with a search for lower states, in our DFT code, 12 runs (64 atoms): 131 to 1,944 s each on 8 vCPUs (AMD EPYC, Intel Xeon).", "HSE06 band edges of the host in our DFT code, 2 runs (16 atoms): 30 to 36 s each on 16 vCPUs (Intel Xeon).", "HSE06 relaxation of the host's own cell in our DFT code (16 atoms): 30 s on 8 vCPUs (AMD EPYC).", "DD-RSH-CAM single point, with a search for lower states, in our DFT code, 2 runs (64 atoms): 176 to 316 s each on 8 vCPUs (AMD EPYC, Intel Xeon).", "DD-RSH-CAM relaxation, with a search for lower states, in our DFT code, 12 runs (64 atoms): 217 to 2,276 s each on 8 vCPUs (AMD EPYC, Intel Xeon).", "DD-RSH-CAM band edges of the host in our DFT code (16 atoms): 49 s on 16 vCPUs (Intel Xeon).", "DD-RSH-CAM relaxation of the host's own cell in our DFT code (16 atoms): 45 s on 8 vCPUs (AMD EPYC).", "HSE06 single point of a reference in our DFT code, 2 runs (1 atoms): 9 to 16 s each on 8 vCPUs (AMD EPYC).", "r²SCAN single point, with a search for lower states, in our DFT code, 5 runs (64 atoms): 86 to 216 s each on 8 vCPUs (AMD EPYC).", "r²SCAN single point of a reference in our DFT code, 2 runs (1 atoms): 3 to 5 s each on 8 vCPUs (AMD EPYC).", "G₀W₀ of the host in our DFT code (16 atoms): 22 s on 16 vCPUs (AMD EPYC).", "G₀W₀ of a doped supercell in our DFT code, 2 runs (64 atoms): 101 to 153 s each on 16 vCPUs (AMD EPYC, Intel Xeon)."]}